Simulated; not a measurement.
{"formula": "Ti3AlC2", "space_group": "P6_3/mmc", "property": "the elastic constants, and the bulk, shear and Young's moduli", "method": {"name": "small strains, starting from the crystal as relaxed in vdW-DF2", "program": "VASP 6.6.1", "run_in": "vdW-DF2", "as_run": ["VASP strained the relaxed crystal, in vdW-DF2."], "in_general": "The cell is strained slightly along each independent direction, its atoms are relaxed, and the elastic constants are read from the stresses, in the ground state's own method and magnetic order. The moduli are Hill's means for a dense polycrystal at 0 K. They say how a perfect crystal gives at first, and nothing of when it yields or breaks. Our DFT code, VASP or ABINIT gives the forces and stresses, and our own scripts fit the constants to them. Outside our DFT code they also relax the atoms, and they correct VASP's stress for its cutoff."}, "notes": ["VASP strained the relaxed crystal, in vdW-DF2."], "structure": {"cell": {"a": 3.131, "c": 18.831}, "sites": [["Ti", "2a", 0, 0, 0], ["Ti", "4f", "1/3", "2/3", 0.1277], ["Al", "2b", 0, 0, 0.25], ["C", "4f", "1/3", "2/3", 0.5702]], "relaxed_in": "vdW-DF2", "starting_structure": "a calculated one from the Materials Project"}, "values": {"bulk_modulus_in_GPa": 141, "shear_modulus_in_GPa": 114, "Young's_modulus_in_GPa": 270}, "notes_on_the_results": {"notes": ["Elastic constants in GPa (atoms relaxed under strains of about 2%, x along a and y in the plane of a and b): C₁₁ = 314, C₁₂ = 65.6, C₁₃ = 60.2, C₃₃ = 268, C₄₄ = 106.", "A polycrystal, by Hill's mean: bulk modulus 141 GPa, shear modulus 114 GPa, Young's modulus 270 GPa, Poisson's ratio 0.18."]}, "run_times": {"this_calculation": ["The learned potential PET-OMat, finite-difference Hessian to precondition DFT's relaxation, 4 runs (12 atoms): 5 s each on 4 vCPUs (AMD EPYC), summing to 20 s.", "VASP, vdW-DF2 relaxation in a fixed cell for the elastic constants, 4 runs (12 atoms, 972 k-points, 3 steps): 6.8 to 20 min each on 16 vCPUs (Intel Xeon), summing to 52 min.", "Together these used 14 vCPU-hours."]}}